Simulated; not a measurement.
{"material": "amorphous Pr₀.₅Si₀.₅O₁.₀₇N₀.₄₆ on GaN", "family": "amorphous insulators on GaN and silicon carbide", "design": {"channel": "GaN", "host": "Si", "guest": "Pr", "share": 0.5, "nitrogen": 0.3}, "what": "one cell of amorphous Pr₀.₅Si₀.₅O₁.₀₇N₀.₄₆", "formula": "Pr21N19O45Si21", "method": "Quenched from the melt with the learned potential PET-MAD, which also gave the vibrations, and relaxed with its cell in r²SCAN (our DFT code). The gap with vibrations is from one snapshot, so its difference from the gap at rest is noisy. A gap is at Γ. It passes over one filled level for every 20 anions, and up to as many empty ones that are spread over fewer than ten atoms. The optical permittivity is from r²SCAN in VASP.", "check_against_measurements": {"summary": "Barriers for holes were compared with 18 photoemission values from three groups, mostly of simple oxides on GaN. A change of insulator within one group's values was 0.63 eV off, against 1.03 eV for predicting no change, but among the metal oxides alone it was hardly better than predicting no change. Barriers for electrons failed the same check (1.6 eV off, no better than no change), and oxynitrides, the interface's own dipole and the other properties are unchecked.", "properties": {"barrier for holes": {"bar": "missed, with an error in a change of 0.63 eV, where 0.5 was allowed and predicting no change gives 1.03", "least_change_taken_as_resolved": "0.65 eV"}}, "failed": {"barrier for electrons": "an error in a change of 1.63 eV, against a bar of 0.50 and 1.60 for predicting no change"}}, "known_limit": "Against 12 measured cases on GaN and SiC, ten of this method's conduction edges were within about 0.8 eV, as often high as low. MgO's was about 3 eV too low, and that of an oxide of Al and Ti 1.5 eV too high. So a change in the barrier for electrons between insulators was no better than predicting none. Where our DFT code holds a lanthanide's 4f shell in the core, it uses pslibrary's PAW files with an added f projector. That projector was set by agreement with VASP, so a repeat in VASP isn't wholly independent.", "caveats": ["The learned potential treated Pr as La. DFT has Pr with its 4f shell in the core, so the edges leave out any 4f levels.", "By our own rule, a cell is partly crystallised if its cations' strongest Bragg peak is over half a perfect crystal's. Glassy ones have 0.15 to 0.4 of it, and some lie between.", "The hybrid's gaps of these glasses can miss those of real films by about 2 eV either way. Silica's is 9.9 eV against a measured 8.9 (Afanas'ev and Stesmans, 2000), and MgO's barriers on GaN are 2.3 eV for holes and 0.1 for electrons, against a measured 1.2 and 2.8 (Supardan and colleagues, 2019)."], "quench_ps": 13.8, "partly_crystallised": false, "density_g_cm3": 4.905, "optical_permittivity_zz": 3.801, "gap_ev": {"r2scan": 3.356, "hse06": 4.204, "dielectric_dependent_pbe0": 5.043, "dielectric_dependent_pbe0_with_vibrations": 4.75}, "cations": {"Pr": {"anions_around": 6.905, "median_bond_angstrom": 2.503}, "Si": {"anions_around": 4.0, "median_bond_angstrom": 1.675}}, "largest_force_left_ev_angstrom": 0.038, "structure_from_learned_potential": {"lattice_angstrom": [[11.592, 0.0, 0.0], [0.0, 11.592, 0.0], [0.0, 0.0, 11.592]], "sites_fractional": [["Si", 0.4517, 0.3315, 0.7631], ["Si", 0.8962, 0.9546, 0.7745], ["Pr", 0.9997, 0.0363, 0.3156], ["Si", 0.8928, 0.5084, 0.5451], ["N", 0.6296, 0.1859, 0.5857], ["Si", 0.9593, 0.2824, 0.4362], ["Si", 0.2853, 0.296, 0.9404], ["Pr", 0.481, 0.8893, 0.5641], ["N", 0.1234, 0.0316, 0.5766], ["O", 0.8736, 0.3583, 0.0541], ["O", 0.7557, 0.4732, 0.5429], ["Si", 0.9007, 0.2576, 0.9614], ["N", 0.9596, 0.427, 0.4479], ["Si", 0.7749, 0.6485, 0.1999], ["N", 0.5778, 0.2556, 0.8086], ["O", 0.9728, 0.2303, 0.5758], ["O", 0.5878, 0.259, 0.3273], ["O", 0.0527, 0.8524, 0.4294], ["O", 0.7538, 0.4537, 0.8187], ["Pr", 0.7953, 0.7749, 0.9421], ["O", 0.917, 0.6234, 0.8518], ["Pr", 0.0627, 0.5923, 0.3656], ["N", 0.1946, 0.2126, 0.8596], ["N", 0.9452, 0.9199, 0.9056], ["O", 0.7526, 0.9664, 0.7826], ["Si", 0.5181, 0.7366, 0.8533], ["Pr", 0.1866, 0.1122, 0.0677], ["Si", 0.9474, 0.9923, 0.0314], ["O", 0.8343, 0.2368, 0.3886], ["Pr", 0.2, 0.8058, 0.1829], ["Pr", 0.722, 0.4181, 0.3457], ["N", 0.4013, 0.2145, 0.6826], ["N", 0.2084, 0.3639, 0.053], ["N", 0.2766, 0.9625, 0.9698], ["N", 0.5208, 0.0135, 0.7375], ["O", 0.3668, 0.4876, 0.1654], ["Pr", 0.4499, 0.3028, 0.4902], ["O", 0.184, 0.7351, 0.9778], ["O", 0.9468, 0.6376, 0.5427], ["Si", 0.7417, 0.9172, 0.1942], ["Pr", 0.4702, 0.9355, 0.0684], ["O", 0.2057, 0.849, 0.7759], ["N", 0.3135, 0.2212, 0.3397], ["O", 0.8132, 0.9619, 0.0797], ["Pr", 0.4523, 0.265, 0.1792], ["Pr", 0.6692, 0.4795, 0.0014], ["O", 0.2635, 0.842, 0.5309], ["Pr", 0.5801, 0.5853, 0.6034], ["O", 0.3821, 0.7688, 0.8925], ["N", 0.3606, 0.3913, 0.8578], ["Pr", 0.4541, 0.6341, 0.2872], ["O", 0.7557, 0.6512, 0.7013], ["O", 0.3755, 0.0629, 0.1989], ["O", 0.3958, 0.774, 0.1535], ["O", 0.9584, 0.1387, 0.0156], ["Si", 0.6376, 0.2047, 0.932], ["Si", 0.6206, 0.9703, 0.8339], ["O", 0.5433, 0.4856, 0.4179], ["O", 0.6547, 0.8806, 0.4885], ["O", 0.1943, 0.6295, 0.5612], ["N", 0.0487, 0.9627, 0.1293], ["Si", 0.3347, 0.073, 0.3366], ["Si", 0.2815, 0.705, 0.4813], ["Si", 0.2275, 0.4521, 0.1686], ["O", 0.923, 0.4747, 0.6823], ["Si", 0.1955, 0.2946, 0.3862], ["Pr", 0.782, 0.2806, 0.6941], ["N", 0.0686, 0.2276, 0.3595], ["O", 0.6122, 0.2823, 0.0436], ["O", 0.3733, 0.2047, 0.0062], ["O", 0.972, 0.3207, 0.8593], ["O", 0.1421, 0.5643, 0.1488], ["Pr", 0.333, 0.5723, 0.9543], ["O", 0.926, 0.8508, 0.6862], ["Pr", 0.2656, 0.0578, 0.7575], ["Pr", 0.1386, 0.3601, 0.7182], ["O", 0.144, 0.5288, 0.8271], ["Pr", 0.0807, 0.7027, 0.7166], ["N", 0.2173, 0.9859, 0.349], ["Pr", 0.0173, 0.5003, 0.991], ["O", 0.1937, 0.4143, 0.3008], ["N", 0.8512, 0.6393, 0.3188], ["O", 0.9382, 0.0809, 0.7253], ["Si", 0.2534, 0.8349, 0.9069], ["O", 0.4918, 0.4255, 0.6664], ["O", 0.2226, 0.3409, 0.5167], ["Si", 0.5374, 0.153, 0.694], ["O", 0.8182, 0.9355, 0.3078], ["O", 0.8914, 0.0292, 0.5069], ["O", 0.778, 0.2127, 0.9009], ["N", 0.2542, 0.6847, 0.3412], ["Si", 0.9891, 0.0841, 0.5913], ["O", 0.6575, 0.5621, 0.1983], ["N", 0.5431, 0.6076, 0.9161], ["Pr", 0.6761, 0.0854, 0.4078], ["O", 0.7196, 0.7797, 0.1624], ["O", 0.8324, 0.6143, 0.0714], ["Pr", 0.8449, 0.8131, 0.489], ["O", 0.4237, 0.6923, 0.4953], ["O", 0.6145, 0.0666, 0.9441], ["N", 0.6003, 0.8464, 0.9071], ["Si", 0.8314, 0.5552, 0.7638], ["O", 0.4428, 0.0466, 0.4257], ["O", 0.6228, 0.9851, 0.209], ["Si", 0.1642, 0.9304, 0.4757], ["O", 0.5146, 0.7443, 0.7131]]}, "structure_after_r2scan": {"lattice_angstrom": [[11.417, 0.111, -0.219], [0.111, 11.569, -0.238], [-0.219, -0.238, 11.634]], "sites_fractional": [["Si", 0.4525, 0.335, 0.7658], ["Si", 0.8898, 0.9492, 0.771], ["Pr", 0.0048, 0.0412, 0.3123], ["Si", 0.8724, 0.5265, 0.5378], ["N", 0.6332, 0.1798, 0.5916], ["Si", 0.9492, 0.2825, 0.4399], ["Si", 0.2922, 0.2871, 0.9396], ["Pr", 0.4959, 0.8957, 0.5607], ["N", 0.1265, 0.0415, 0.5861], ["O", 0.8945, 0.3521, 0.0644], ["O", 0.7417, 0.5662, 0.4973], ["Si", 0.908, 0.2518, 0.9666], ["N", 0.9237, 0.4261, 0.4461], ["Si", 0.8027, 0.6532, 0.1932], ["N", 0.58, 0.2563, 0.814], ["O", 0.9656, 0.2334, 0.5808], ["O", 0.5873, 0.2528, 0.3307], ["O", 0.0597, 0.8637, 0.4296], ["O", 0.7648, 0.4488, 0.8474], ["Pr", 0.7906, 0.7732, 0.9333], ["O", 0.9222, 0.6192, 0.8434], ["Pr", 0.0752, 0.5812, 0.385], ["N", 0.1979, 0.2048, 0.8557], ["N", 0.9483, 0.9115, 0.8986], ["O", 0.7453, 0.9586, 0.7906], ["Si", 0.5093, 0.7344, 0.8517], ["Pr", 0.1896, 0.1089, 0.0624], ["Si", 0.9522, 0.9851, 0.0262], ["O", 0.8304, 0.2257, 0.3806], ["Pr", 0.1827, 0.7907, 0.1813], ["Pr", 0.715, 0.4114, 0.3454], ["N", 0.3993, 0.2192, 0.6792], ["N", 0.2127, 0.3458, 0.0554], ["N", 0.2851, 0.9623, 0.9642], ["N", 0.5154, 0.0164, 0.7383], ["O", 0.3755, 0.4711, 0.173], ["Pr", 0.4548, 0.2989, 0.4917], ["O", 0.1718, 0.739, 0.967], ["O", 0.9588, 0.6354, 0.5545], ["Si", 0.7471, 0.9175, 0.1849], ["Pr", 0.465, 0.9164, 0.0752], ["O", 0.1955, 0.854, 0.7726], ["N", 0.313, 0.2256, 0.3415], ["O", 0.8168, 0.9588, 0.0721], ["Pr", 0.4503, 0.2575, 0.1799], ["Pr", 0.6628, 0.4851, 0.0114], ["O", 0.2775, 0.8585, 0.5331], ["Pr", 0.5678, 0.5882, 0.6052], ["O", 0.3702, 0.759, 0.8889], ["N", 0.3589, 0.3886, 0.8627], ["Pr", 0.4471, 0.6283, 0.2943], ["O", 0.7251, 0.6505, 0.7412], ["O", 0.3707, 0.0619, 0.1985], ["O", 0.3835, 0.7562, 0.149], ["O", 0.9685, 0.1305, 0.0115], ["Si", 0.635, 0.2069, 0.9411], ["Si", 0.6121, 0.9709, 0.8415], ["O", 0.5305, 0.4764, 0.4191], ["O", 0.6656, 0.8815, 0.478], ["O", 0.2037, 0.6482, 0.5687], ["N", 0.056, 0.96, 0.1279], ["Si", 0.3354, 0.0764, 0.337], ["Si", 0.2857, 0.7181, 0.4867], ["Si", 0.232, 0.444, 0.1644], ["O", 0.8643, 0.4686, 0.6658], ["Si", 0.193, 0.3013, 0.3847], ["Pr", 0.789, 0.2696, 0.7173], ["N", 0.0644, 0.2342, 0.3668], ["O", 0.6133, 0.2905, 0.0529], ["O", 0.3862, 0.1955, 0.998], ["O", 0.9682, 0.3099, 0.8582], ["O", 0.1614, 0.5638, 0.1285], ["Pr", 0.325, 0.5756, 0.9605], ["O", 0.9175, 0.8472, 0.6767], ["Pr", 0.28, 0.05, 0.7585], ["Pr", 0.1544, 0.3463, 0.7165], ["O", 0.1429, 0.5197, 0.8225], ["Pr", 0.0769, 0.7001, 0.7257], ["N", 0.2177, 0.9937, 0.3543], ["Pr", 0.0135, 0.4929, 0.984], ["O", 0.1844, 0.4149, 0.2921], ["N", 0.9065, 0.6684, 0.2954], ["O", 0.9237, 0.0778, 0.7221], ["Si", 0.2452, 0.8361, 0.9028], ["O", 0.4936, 0.4271, 0.6735], ["O", 0.2185, 0.3624, 0.5124], ["Si", 0.5378, 0.1541, 0.6954], ["O", 0.8249, 0.9404, 0.3003], ["O", 0.8933, 0.0295, 0.5002], ["O", 0.7783, 0.2072, 0.9144], ["N", 0.2523, 0.6845, 0.3471], ["Si", 0.9859, 0.0857, 0.5938], ["O", 0.6891, 0.564, 0.2109], ["N", 0.5361, 0.6089, 0.9193], ["Pr", 0.6823, 0.0805, 0.4068], ["O", 0.7299, 0.778, 0.1534], ["O", 0.8391, 0.6107, 0.0591], ["Pr", 0.8596, 0.8145, 0.4706], ["O", 0.4316, 0.702, 0.4928], ["O", 0.6095, 0.0698, 0.9511], ["N", 0.5895, 0.8481, 0.9103], ["Si", 0.8159, 0.5509, 0.7757], ["O", 0.449, 0.0494, 0.425], ["O", 0.6243, 0.984, 0.2006], ["Si", 0.1698, 0.9428, 0.4802], ["O", 0.5013, 0.7485, 0.7128]]}, "run_times": ["r²SCAN and HSE06 on the channel's crystal in our DFT code (4 atoms): 11 s on 16 vCPUs (Intel Xeon).", "melt, quench and vibrations of the glass with PET-MAD, 6 runs (106 atoms): 2,339 to 2,824 s each on 4 vCPUs (AMD EPYC).", "r²SCAN relaxation of the glass in our DFT code, 6 runs (106 atoms): 173 to 941 s each on 16 vCPUs (AMD EPYC, Intel Xeon).", "levels of the glass in our DFT code, once with HSE06 and twice with dielectric-dependent PBE0, 6 runs (106 atoms): 170 to 222 s each on 16 vCPUs (AMD EPYC).", "melt and quench of the insulator on the channel with PET-MAD, 10 runs (287 atoms): 874 to 1,986 s each on 16 vCPUs (AMD EPYC, Intel Xeon).", "r²SCAN relaxation of the stack in our DFT code, 10 runs (377 atoms): 441 to 868 s each on 16 vCPUs (AMD EPYC)."]}